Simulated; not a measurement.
{"formula": "AlRhF6", "space_group": "R-3", "property": "Seebeck coefficient against doping and temperature", "of": {"carriers": "holes"}, "method": {"name": "Boltzmann equation at a constant relaxation time, on r²SCAN's bands with spin–orbit coupling", "program": "The DFT code and BoltzTraP2 26.3.1", "known_error": "In our only tests with gaps over 1 eV in r²SCAN, on three oxides and TiCoSb, whose gaps reach 2.2 eV, it fell short of all 14 measured coefficients, typically by a third."}, "notes": ["BoltzTraP2 interpolated the bands from 74 k-points that symmetry leaves distinct, and misses further points near the edges by about 1 meV.", "Each mass is that of one parabolic band with as many holes and the same conductivity or Seebeck coefficient.", "The values without an axis are for grains of all orientations side by side.", "While one sign of carrier conducts, the coefficient depends on how the relaxation time changes with energy, and not on its length. The second set of values has scattering in proportion to the density of states, which in doped crystals missed measurements by more, nearly always falling short, and sometimes had the wrong sign.", "Doping only moves the Fermi level in the static crystal's bands, which is crude at 10²¹ per cm³. Phonon drag and polarons are left out, and whether the crystal can be so doped or so heated isn't calculated.", "The remaining notes are on the crystal's structure and ground state.", "In our tests on compounds of Rh, Ir, Pd, Pt or Au with oxygen or a halogen, the gap in r²SCAN was typically 30 to 50% narrower than HSE06's, which may itself be too wide."], "caution": "Some of these results are doubtful; see the notes after them.", "structure": {"cell": {"a": 4.847, "c": 13.091}, "sites": [["Al", "3a", 0, 0, 0], ["Rh", "3b", 0, 0, 0.5], ["F", "18f", 0.0182, 0.3725, 0.7459]], "relaxed_in": "r²SCAN", "starting_structure": "a calculated one from the Alexandria database"}, "values": {"net_doping_per_cm3": [1e+18, 1e+19, 1e+20, 1e+21], "seebeck_coefficient_microvolt_per_K": {"300 K": [853, 654, 456, 255], "600 K": [871, 673, 474, 273], "900 K": [894, 696, 497, 298]}, "seebeck_coefficient_with_scattering_by_density_of_states_microvolt_per_K": {"300 K": [853, 654, 456, 255], "600 K": [876, 678, 479, 279], "900 K": [902, 703, 505, 305]}, "seebeck_coefficient_by_axis_microvolt_per_K": {"a": {"300 K": [846, 648, 449, 248], "600 K": [869, 670, 472, 271], "900 K": [900, 702, 504, 305]}, "c": {"300 K": [857, 659, 460, 259], "600 K": [873, 674, 476, 275], "900 K": [890, 692, 493, 293]}}, "conductivity_over_relaxation_time_1e18_per_ohm_m_s": {"300 K": [0.0011, 0.011, 0.11, 1.1], "600 K": [0.00067, 0.0067, 0.066, 0.64], "900 K": [0.00047, 0.0047, 0.047, 0.46]}, "conductivity_over_relaxation_time_by_axis_1e18_per_ohm_m_s": {"a": {"300 K": [0.00067, 0.0067, 0.067, 0.64], "600 K": [0.00038, 0.0038, 0.038, 0.36], "900 K": [0.00027, 0.0027, 0.027, 0.26]}, "c": {"300 K": [0.002, 0.02, 0.2, 2.0], "600 K": [0.0012, 0.012, 0.12, 1.2], "900 K": [0.00088, 0.0088, 0.087, 0.85]}}, "fermi_level_below_the_valence_band_top_eV": {"300 K": [-0.22, -0.16, -0.1, -0.04], "600 K": [-0.47, -0.35, -0.23, -0.11], "900 K": [-0.73, -0.56, -0.38, -0.19]}, "conductivity_mass_in_electron_masses": {"300 K": [25, 25, 25, 26], "600 K": [42, 42, 42, 44], "900 K": [60, 60, 60, 62]}, "seebeck_mass_in_electron_masses": {"300 K": [16, 16, 16, 15], "600 K": [9.3, 9.3, 9.3, 8.8], "900 K": [7.4, 7.4, 7.4, 7.2]}, "highest_power_factor_over_relaxation_time_1e10_W_per_m_K2_s": {"300 K": 7.0, "600 K": 4.8, "900 K": 4.0}, "doping_at_that_power_factor_per_cm3": {"300 K": 1e+21, "600 K": 1e+21, "900 K": 1e+21}, "seebeck_coefficient_at_that_power_factor_microvolt_per_K": {"300 K": 255, "600 K": 273, "900 K": 298}, "gap_of_these_bands_eV": 2.46}, "ground_state": {"method": "r²SCAN", "program": "dft", "energy_above_hull_meV_per_atom": 40, "magnetic_order": "none"}, "notes_on_the_results": {"notes": ["The holes are so heavy that they may hop rather than move in bands, which the calculation assumes.", "The bands have a gap of 2.46 eV, against a gap of 2.49 eV without spin–orbit coupling.", "Within 0.3 eV of their top, the valence bands have maxima at the zone-boundary point k = (0, 0.5, 1) (one valley), at a point near k = (0.25, 0.07, 1.4) (one valley, 0.22 eV lower) and at the zone-boundary point k = (0, 0, 1.5) (one valley, 0.26 eV lower). Here k is in the reciprocal axes of the conventional cell. Valleys with a barrier of under 15 meV between them count as one.", "The highest power factor is sought among the dopings of 10¹⁷ to 10²¹ per cm³ that give the coefficient the carriers' own sign, and leave the Fermi level within 0.5 eV of the gap. At 300, 600 and 900 K it is still rising at one of those limits."]}, "run_times": {"this_property": ["r²SCAN+SOC single point with band energies, 2 runs (8 atoms, 100 k-points): 4 s (bands at 74 k-points) and 4 s (bands at 28 k-points) on 16 vCPUs (AMD EPYC).", "BoltzTraP2, band interpolation and Boltzmann transport (8 atoms, 5 bands, 74 irreducible k-points): 6 s on 4 vCPUs (AMD EPYC).", "BoltzTraP2, band interpolation and search for valleys (8 atoms, 5 bands, 74 irreducible k-points): 3 s on 4 vCPUs (AMD EPYC).", "Together these used 2.7 vCPU-minutes."]}}